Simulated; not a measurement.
{"formula": "MgNi4Rh", "space_group": "F-43m", "property": "relaxed structure and formation energy", "method": {"name": "r²SCAN", "program": "dft", "known_error": "On magnetic metals in our tests, it missed measured formation enthalpies by 0.08 eV per atom and volumes by 2% on average. Its competing phases and elements may have used any of our builds. Put on one zero, their energies agreed within 0.13 meV per atom in nine of ten, but about one magnetic run in fifty ended in another state."}, "notes": ["A learned potential took the relaxation's first steps, and DFT finished it. No distortion of lower symmetry was looked for, except any that an order of spins or orbitals brings, so the crystal may be unstable against one.", "The hull is built from a list of measured and predicted phases of these elements, in the same method. Most of those were relaxed by a learned potential and then loosely by DFT, which in a few left the potential's cell as it was.", "In our tests the cohesive energies of 22 transition metals missed by 0.4 eV per atom on average, and a compound carries its elements' errors in proportion.", "The states at the Fermi level are averaged over about 0.1 eV.", "The formation energy is relative to hcp Mg, ferromagnetic fcc Ni and fcc Rh.", "Our list of phases has no other structure of this formula, so none was compared.", "The calculation leaves out spin–orbit coupling, which is strong on Rh, and can change or remove the moments, and with them the order and any gap.", "r²SCAN can give a metal moments that are too large, or that the real one lacks, and can choose the wrong order."], "values": {"formation_energy_eV_per_atom": -0.045, "energy_above_hull_meV_per_atom": 111, "cohesive_energy_eV_per_atom": 4.34, "band_gap_eV": 0.0, "states_at_fermi_level_per_eV_per_atom": 1.27, "unenhanced_sommerfeld_coefficient_mJ_per_K2_per_mol_of_atoms": 3.0, "density_g_per_cm3": 8.21, "volume_Å3_per_atom": 12.2, "magnetic_order": "ferromagnetic", "kind_of_order_is_decided_in_this_method": true, "net_moment_μB_per_formula_unit": 3.2, "dimensions_of_bonding": 3, "is_polar": false, "nearest_neighbours_Å": {"Ni–Ni": 2.34, "Mg–Ni": 2.75, "Ni–Rh": 2.75}, "neighbours": {"Mg": "12 Ni at 2.75 Å and 4 Rh at 2.88 Å", "Ni": "6 Ni (3 at 2.34 and 3 at 2.35 Å), 3 Rh at 2.75 Å and 3 Mg at 2.75 Å [icosahedron]", "Rh": "12 Ni at 2.75 Å and 4 Mg at 2.88 Å"}, "lowest_mixture_of_other_formulas": [{"formula": "Ni", "share_of_atoms": 0.667}, {"formula": "MgRh", "space_group": "Pm-3m", "share_of_atoms": 0.333, "formation_energy_eV_per_atom": -0.467, "structure_is_from": "the Materials Project"}], "energy_above_that_mixture_meV_per_atom": 111}, "structure": {"cell": {"a": 6.64}, "sites": [["Mg", "4a", 0, 0, 0], ["Ni", "16e", 0.6246, 0.6246, 0.6246], ["Rh", "4c", 0.25, 0.25, 0.25]], "relaxed_in": "r²SCAN", "before_relaxation": {"source": "a calculated one from the Alexandria database", "space_group": "F-43m", "cell": {"a": 6.709}, "sites": [["Mg", "4a", 0, 0, 0], ["Ni", "16e", 0.6248, 0.6248, 0.6248], ["Rh", "4c", 0.25, 0.25, 0.25]]}}, "run_times": {"relaxation_and_ground_state": ["The learned potential PET-OMat, first guess at the structure, which DFT may not use (6 atoms): 13 s on 4 vCPUs (AMD EPYC).", "r²SCAN single point, 11 runs: from 5 s (6 atoms, 9×9×9 k-mesh, light settings) to 29 s (6 atoms, 9×9×9 k-mesh, spin-polarised, light settings) on 4 vCPUs (AMD EPYC), summing to 2.9 min.", "r²SCAN single point, 5 runs (12 atoms, spin-polarised): from 7 s to 30 s (both of those: 432 k-points, light settings) on 16 vCPUs (AMD EPYC), summing to 1.7 min.", "r²SCAN relaxation (6 atoms, 8×8×8 k-mesh, spin-polarised, 5 steps): 9 s on 4 vCPUs (AMD EPYC).", "r²SCAN relaxation (12 atoms, 256 k-points, spin-polarised, 5 steps): 17 s on 16 vCPUs (AMD EPYC).", "r²SCAN single point with band energies (6 atoms, 12×12×12 k-mesh, bands at 108 k-points, spin-polarised): 27 s on 4 vCPUs (AMD EPYC).", "Together these used 46 vCPU-minutes."]}}